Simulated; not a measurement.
{"film": "amorphous In–Sn oxide (In:Sn = 5:1)", "atoms_in_a_cell": {"In": 50, "Sn": 10, "O": 95}, "method": "Plane-wave PAW calculations in our DFT code, on periodic amorphous cells of 52 to 72 metal atoms, which a learned potential quenched and r²SCAN relaxed. The other methods are single points there, and the nuclei are at rest. DD-PBE0 has 1/ε∞ of exact exchange, and HISS is a double range-separated hybrid. DD-RSH-CAM has Thomas and Fermi's range here, counting any filled outer d shells, which isn't fitted to ε(q) as the published method's is. In the gaps that share is 0.242 and that range 1.28 Å⁻¹, while for ε∞ DD-PBE0's share is 1.11 over r²SCAN's ε∞ of the cell. The structures are from the one k-point (¼, ¼, ¼), and the levels and masses from a 2×2×2 mesh that includes Γ. Permittivities are by perturbation theory, with the field on a shifted 2×2×2 mesh in r²SCAN, and at that one k-point in DD-PBE0, which lowered a hybrid's ε∞ by 1% in a cell of InGaZnO₄. The middle of the smooth cutoff is at 540 eV, or 510 in the hybrids and 570 in TASK, and the ageing's trials were at 330.", "film's_making": "The film is modelled by 6 cubic and periodic cells of 155 atoms, with no surface and no hydrogen of their own. They're fully oxidised (In at +3, Sn at +4), so no cation dopes them, and they have no carriers. A learned potential cooled each from a melt, at 30 K/ps from 1,900 to 700 K, at no pressure. Its cations began mixed at random, and cells so small can't show whether they would separate. 3 more of this film's cells were dropped for beginning to crystallise. r²SCAN relaxed the cells to zero pressure, though a cube keeps a shear stress, mostly of 1 to 2 GPa, and aged them: it put a vacancy (neutral, and +2) or a proton at each O, or a hydride beside each metal atom, relaxed, undid that and relaxed again, and kept forms that were over 0.04 eV lower with no O–O or metal–metal bond. A wider search can still find lower ones. A sputtered or ALD film isn't made so, and its structure may differ.", "definitions": "The gap is from the highest filled level to the lowest empty one. The former is a localised tail state, so it isn't a Tauc gap. An edge's zero is the electrostatic potential within 0.5 Å of the O nuclei, less the free atom's, as a mean. It depends on the PAW datasets, so only changes between films in one method mean anything. Those aren't band offsets, since the zero moves with O's neighbours, as a core level does. The mass is the mean of three at the conduction band's minimum, with no carriers. The ions' part is harmonic and at fixed strain, and one soft mode can raise it greatly, so a film's is its cells' median. A metal atom is bonded to each O within 2.65 Å for In and 2.6 Å for Sn. The number of atoms that a state is spread over is the inverse of the sum of their shares' squares. Bragg strength is the mean of the three largest |⟨exp(ik·r)⟩|², and crystal-like atoms are counted by Steinhardt's q₆, each for the more ordered of the cations and the anions. A cell that passed 0.35 or 25% was dropped.", "known_errors": "The following tests are of the same methods in amorphous In–Ga–Zn oxides, and not in this film. In one cell of InGaZnO₄, Γ alone gave gaps within 0.05 eV (1.1%) of this mesh's in r²SCAN, TASK, HSE06, PBE0, DD-RSH-CAM and G₀W₀, and finer meshes raised r²SCAN's ε∞ by 0.4%. G₀W₀'s gap there, at Γ, was 21% wider from HSE06 than from r²SCAN. Before any ageing, eight cells of InGaZnO₄ that were three times as large had mean gaps at Γ 11 ± 4% narrower in r²SCAN and 7 ± 2% in HSE06 than eight of 168 atoms (with standard errors). So the gap isn't converged in size, probably since a larger cell holds a deeper tail state. In r²SCAN those cells were 1.3 ± 0.8% denser, and their mean bonds 0.1 to 0.2% longer. For ten cells drawn at random across the films, r²SCAN in VASP (at 600 eV, with its own PAW datasets) gave gaps at Γ 1.2 to 2.7% narrower than our DFT code's, and pressures of 0.8 to 1.1 GPa, which our DFT code's stiffnesses turn into 0.8 to 1.2% more volume. With harder datasets, at 750 eV and Γ alone, one of them had −0.6 GPa.", "lab_check": "Measured amorphous oxides with Sn, Si or Mg were compared with the nearest of our films, or with a mean of two. Films with W, Al, Hf or any other added cation weren't checked, nor were any masses, edges or permittivities. Four densities, of In–Si and In–Sn oxides, were 7.2% off in r²SCAN (root mean square), and their changes by 60% of the measured ones, which misses our bars of 5 and 50%. In–Si's three were 5 to 9% too high and In–Sn's 4% too low, but they were measured in different ways. With no bar set, ours were 16 and 21% denser than an ALD Sn–Zn oxide and SnO₂ from solution. The peaks of nine In–O, Sn–O and Zn–O bond lengths were 0.8% off (root mean square), within our bar of 2%. Against six measured gaps of oxides with Sn or Mg, HSE06's were 17 to 45% too narrow (31% on average), which misses our bar of 15%, r²SCAN's 63% and TASK's 36%, while DD-RSH-CAM's were on average 18% too wide. HISS's and DD-PBE0's were 12 and 15% off, either way (root mean squares). No method gave the changes from film to film better than guessing none, though the papers' ways of reading a gap differ by about as much as their films do. A measured gap is an extrapolated onset, which leaves out the tail states that set these.", "network_in_r²SCAN": {"percent_of_atoms_by_their_number_of_bonds": {"In": {"4": 1, "5": 35, "6": 60, "7": 4}, "Sn": {"5": 25, "6": 73, "7": 2}, "O": {"2": 0, "3": 41, "4": 58, "5": 1}}, "bonds'_quartiles_Å": {"In–O": [2.115, 2.172, 2.249], "Sn–O": [2.025, 2.066, 2.119]}, "percent_of_linked_polyhedra_that_share": {"a corner": 68, "an edge": 30, "a face": 1}, "radius_of_a_cell's_widest_void_to_the_nuclei_Å": 2.4, "Bragg_strength": 0.27, "percent_of_crystal-like_atoms": 6, "mean_Bader_charges_e": {"In": 1.94, "Sn": 2.53, "O": -1.29}}, "edge_states_in_HSE06": {"highest_filled": {"atoms_that_it_is_spread_over": 8, "percent_on": {"In": 5, "Sn": 0, "O": 95}}, "lowest_empty": {"atoms_that_it_is_spread_over": 143, "percent_on": {"In": 40, "Sn": 7, "O": 53}}}, "warnings_on_these_values": ["permittivities: soft_polar_mode (in 6 of 6 cells)", "DD-PBE0's ε∞: coarse_field_mesh (in 6 of 6 cells)"], "values": {"gap, in eV": {"mean": {"r²SCAN": 0.95, "TASK": 1.82, "HSE06": 1.9, "HISS": 2.85, "DD-PBE0": 2.52, "DD-RSH-CAM": 3.22}, "standard_deviation_over_cells": {"r²SCAN": 0.14, "TASK": 0.17, "HSE06": 0.16, "HISS": 0.17, "DD-PBE0": 0.16, "DD-RSH-CAM": 0.17}}, "valence edge against a reference at the O atoms, in eV": {"mean": {"r²SCAN": -10.34, "TASK": -10.87, "HSE06": -11.05, "HISS": -12.1, "DD-PBE0": -11.41, "DD-RSH-CAM": -12.13}, "standard_deviation_over_cells": {"r²SCAN": 0.13, "TASK": 0.16, "HSE06": 0.15, "HISS": 0.17, "DD-PBE0": 0.15, "DD-RSH-CAM": 0.16}}, "conduction edge against a reference at the O atoms, in eV": {"mean": {"r²SCAN": -9.38, "TASK": -9.05, "HSE06": -9.15, "HISS": -9.25, "DD-PBE0": -8.89, "DD-RSH-CAM": -8.91}, "standard_deviation_over_cells": {"r²SCAN": 0.02, "TASK": 0.03, "HSE06": 0.03, "HISS": 0.03, "DD-PBE0": 0.03, "DD-RSH-CAM": 0.03}}, "electron's effective mass, in m₀": {"mean": {"r²SCAN": 0.186, "TASK": 0.233, "HSE06": 0.208}, "standard_deviation_over_cells": {"r²SCAN": 0.003, "TASK": 0.004, "HSE06": 0.003}}, "optical permittivity ε∞": {"mean": {"r²SCAN": 4.57, "DD-PBE0": 4.13}, "standard_deviation_over_cells": {"r²SCAN": 0.05, "DD-PBE0": 0.04}}, "ions' part of the static permittivity": {"median": {"r²SCAN": 12.9}, "standard_deviation_over_cells": {"r²SCAN": 0.3}}, "density, in g/cm³": {"mean": {"r²SCAN": 6.92}, "standard_deviation_over_cells": {"r²SCAN": 0.06}}, "mean In–O bond, in Å": {"mean": {"r²SCAN": 2.195}, "standard_deviation_over_cells": {"r²SCAN": 0.005}}, "mean Sn–O bond, in Å": {"mean": {"r²SCAN": 2.079}, "standard_deviation_over_cells": {"r²SCAN": 0.015}}, "mean number of bonds of In": {"mean": {"r²SCAN": 5.67}, "standard_deviation_over_cells": {"r²SCAN": 0.06}}, "mean number of bonds of Sn": {"mean": {"r²SCAN": 5.77}, "standard_deviation_over_cells": {"r²SCAN": 0.14}}, "mean number of bonds of O": {"mean": {"r²SCAN": 3.59}, "standard_deviation_over_cells": {"r²SCAN": 0.04}}}, "ageing_in_r²SCAN": {"trials": 3402, "distinct_lower_forms_found,_summed_over_their_rounds": 16, "lower_forms_taken": 6, "each_cell's_fall_in_energy_eV": [0.94, 0.29, 0.21, 0.0, 0.65, 0.0], "like_trials_afterwards_at_random_sites": 144, "falls_of_over_0.04_eV_in_those": []}, "note_on_the_runs": "A run of the ageing, or of its test, holds up to about 50 relaxations, of which only the longest gives the steps and atoms below. A figure in a warning there is one run's.", "run_times": ["anneals by molecular dynamics, and relaxations with a learned potential, and not DFT, 10 runs (155 atoms): 99 to 996 s each on one shared H100.", "r²SCAN relaxation of the atoms and the volume, in our DFT code, 12 runs (155 atoms): 18 to 170 s each on 16 vCPUs (AMD EPYC, Intel Xeon).", "rough r²SCAN relaxations that age the cell, in our DFT code, 1137 runs (154 to 156 atoms): 132 to 4,005 s each on 8 vCPUs (AMD EPYC, Intel Xeon).", "r²SCAN relaxations of the ageing's lower forms, in our DFT code, 6 runs (155 atoms): 100 to 366 s each on 16 vCPUs (Intel Xeon).", "permittivities by perturbation theory, in r²SCAN and then DD-PBE0, in our DFT code, 6 runs (155 atoms): 68 to 78 s each on one H100.", "single points in r²SCAN, TASK, HSE06, HISS, DD-PBE0, DD-RSH-CAM, with the search for lower states, in our DFT code, 6 runs (155 atoms): 148 to 173 s each on one H100.", "effective masses by perturbation theory, in r²SCAN, TASK and HSE06, in our DFT code, 6 runs (155 atoms): 21 to 28 s each on one H100.", "r²SCAN relaxations that test the cell's ageing, in our DFT code, 6 runs (154 to 156 atoms): 1,115 to 3,528 s each on 16 vCPUs (AMD EPYC, Intel Xeon)."]}